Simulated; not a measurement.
{"formula": "TlCuScF6", "space_group": "C2", "property": "magnetic ground state among collinear orders", "method": {"name": "r²SCAN", "program": "dft", "known_error": "On insulators without a U in our tests, it told rightly whether a magnet has a net moment or is an antiferromagnet in 124 of 135, missed measured ordered moments by 0.4 μB on average, and gave an order to 9 of 22 that really have none. Its competing phases and elements may have used any of our builds. Put on one zero, their energies agreed within 0.13 meV per atom in nine of ten, but about one magnetic run in fifty ended in another state."}, "notes": ["The moments are spins alone, and a site's is that within a sphere whose radius is about 0.4 of its atom's shortest bond.", "A label such as F1 counts that element's sites, in the structure's order.", "The values with spin–orbit coupling rest on a further run, with no atom moved and the spins started along c. All the others leave it out."], "caution": "Some of these results are doubtful; see the notes after them.", "values": {"magnetic_order": "ferromagnetic", "kind_of_order_is_decided_in_this_method": false, "net_moment_μB_per_formula_unit": 1.0, "magnetisation_T": 0.075, "site_moments_μB": {"Cu": 0.77, "F1": 0.06, "F3": 0.05}, "with_spin_orbit": {"sizes_of_spin_moments_μB": {"Cu": 0.77}, "net_spin_moment_μB_per_formula_unit": 1.0}, "without_it_on_the_same_k_points": {"sizes_of_spin_moments_μB": {"Cu": 0.77}, "net_spin_moment_μB_per_formula_unit": 1.0}, "list_of_orders": [{"order": "spins opposed in none of the Cu–Cu pairs at 5.39 Å and all at 5.98 Å", "energy_meV_per_magnetic_atom": 0.0}, {"order": "parallel spins", "energy_meV_per_magnetic_atom": 0}, {"order": "spins opposed in half of the Cu–Cu pairs at 5.39 Å and none at 5.98 Å", "energy_meV_per_magnetic_atom": 0.0}, {"order": "spins opposed in all of the Cu–Cu pairs at 5.39 Å and all at 5.98 Å", "energy_meV_per_magnetic_atom": 0.1}]}, "structure": {"cell": {"a": 5.616, "b": 9.196, "c": 5.983, "beta": 92.06}, "sites": [["Tl", "2a", 0, 0, 0], ["Cu", "2b", 0, 0.3283, 0.5], ["Sc", "2b", 0, 0.6662, 0.5], ["F", "4c", 0.1216, 0.4862, 0.6796], ["F", "4c", 0.1646, 0.798, 0.7126], ["F", "4c", 0.1866, 0.1849, 0.6627]], "relaxed_in": "r²SCAN", "starting_structure": "a calculated one from the Alexandria database"}, "ground_state": {"method": "r²SCAN", "program": "dft", "energy_above_hull_meV_per_atom": 56}, "notes_on_the_results": {"notes": ["By their coarse meshes of k-points, the list's energies can be several meV off.", "The lowest orders that were compared lie within 1 meV per magnetic atom of each other, so in this method the crystal would order only below about 10 K, if at all, unless other pairs of spins couple more strongly.", "The magnetic order is undecided, since the lowest states are too close to rank with confidence. One of them has opposed spins and no net moment, and the values are for another.", "This is the lowest state found from seven collinear starts. The list's distances and energies, per Cu, are from rougher runs with fewer k-points, on the structure relaxed from parallel spins. With the full k-points, and relaxed only where that promised a gain, the best other state lies within 0.1 meV per Cu of it. The list leaves out further states, from +0.1 up.", "Without a U, the gap in r²SCAN of a compound with moments on an open d shell can be several times too narrow."]}}